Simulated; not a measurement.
{"formula": "Cd3P2", "space_group": "P4_2/nmc", "property": "the band gap in the modified Becke–Johnson potential, a semilocal stand-in for a hybrid", "method": {"name": "the mBJ potential, starting from the crystal as relaxed in r²SCAN", "program": "VASP 6.6.1", "run_in": "mBJ", "in_general": "Tran and Blaha's potential (2009) is made for gaps. It is self-consistent on the ground state's structure and magnetic order, without spin–orbit coupling. In our tests against measured gaps, it erred by 0.2 eV without bias for 29 common s–p semiconductors, where r²SCAN was 0.55 too low. mBJ averaged 0.7 too low for wide-gap insulators, 0.4 for empty d shells and 1.3 for copper(I). Open d shells can be far off. VASP gives the potential and its levels, and our own scripts find the band edges.", "caveats": ["The authors of mBJ fitted its two parameters to the measured band gaps of 23 solids, and this crystal may have been among them.", "This is the tetragonal Cd₃P₂, of the Zn₃P₂ type. It has also been described as cubic."]}, "values": {"band_gap_in_mBJ_in_eV": 0.84, "excess_of_the_least_direct_gap_over_the_band_gap_in_mBJ_in_eV": 0}, "structure": {"origin_choice": 2, "cell": {"a": 8.788, "c": 12.341}, "sites": [["Cd", "8g", 0.25, 0.0398, 0.1325], ["Cd", "8g", 0.25, 0.5068, 0.3998], ["Cd", "8g", 0.25, 0.5355, 0.8511], ["P", "4c", 0.75, 0.25, 0.0073], ["P", "4d", 0.25, 0.25, 0.4906], ["P", "8f", 0.0075, 0.9925, 0.25]], "relaxed_in": "r²SCAN", "starting_structure": "a calculated one from the Materials Project"}, "notes_on_the_results": {"notes": ["Band gap in mBJ, by VASP, on the structure that r²SCAN gave: 0.84 eV, direct, at Γ.", "The potential's strength c, which follows from the cell's mean of |∇ρ|/ρ, is 1.23. Becke and Johnson's own potential has c = 1.", "Band gap in r²SCAN itself, by our DFT code in the ground state: 0.38 eV, direct, at Γ."]}, "run_times": {"this_calculation": ["VASP, mBJ ground state and band-edge search (40 atoms, 36 k-points): 29 min on 16 vCPUs (AMD EPYC)."]}}